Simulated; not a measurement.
{"formula": "ThTeS", "space_group": "Pnma", "property": "electric field gradients and quadrupole couplings", "method": {"name": "r²SCAN+rVV10", "program": "dft", "known_error": "In our tests on 74 crystals, 83 quadrupole couplings of various elements lay typically 10% from the measured ones, and within 25% four times in five, though small ones can be far off."}, "notes": ["The gradients are for atoms at rest. Vzz is the tensor's principal value of largest size. A coupling is the size of eQVzz/h, for the isotope's tabulated quadrupole moment Q (Stone, IAEA, INDC(NDS)-0833, 2021).", "Spin–orbit coupling is left out, which can move the gradients at and beside Th and Te. In our tests it moved some heavy elements' by next to nothing, and Bi's in Bi₂Se₃ by over half.", "We haven't compared a gradient at Th with measurement, so the known error doesn't cover it.", "The remaining notes are on the crystal's structure and ground state.", "The ground state's two gaps alone don't show whether spin–orbit coupling has inverted the bands.", "With spin–orbit coupling a gap in r²SCAN+rVV10 is usually too narrow, unless the bands are inverted, so it needn't be nearer the real one than the gap without."], "caution": "The crystal's structure or ground state is in some doubt; see the notes after the results.", "values": {"sites": {"Th": {"Vzz_1e21_V_per_m2": -6.3, "asymmetry": 0.63, "isotope": "229Th", "quadrupole_coupling_size_MHz": 474, "highest_NQR_line_MHz": 133}, "Te": {"Vzz_1e21_V_per_m2": -8.46, "asymmetry": 0.16}, "S": {"Vzz_1e21_V_per_m2": 1.78, "asymmetry": 0.0, "Vzz_axis": "at 70° to its shortest bond (to Th)", "isotope": "33S", "quadrupole_coupling_size_MHz": 2.99, "highest_NQR_line_MHz": 1.5}}}, "structure": {"cell": {"a": 7.849, "b": 4.475, "c": 8.983}, "sites": [["Th", "4c", 0.2129, 0.25, 0.1222], ["Te", "4c", 0.4715, 0.25, 0.8367], ["S", "4c", 0.3545, 0.25, 0.4317]], "relaxed_in": "r²SCAN+rVV10", "starting_structure": "a guess, made by putting other elements into another crystal's structure, and relaxing or resizing it with learned potentials"}, "ground_state": {"method": "r²SCAN+rVV10", "program": "dft", "energy_above_hull_meV_per_atom": 0, "magnetic_order": "none"}, "notes_on_the_results": {"notes": ["Among the atoms of S, Vzz lies along 2 different directions.", "By Löwdin's projections, S's p orbital along the axis of Vzz holds 1.52 electrons, and the two across it 1.55 each on average. These counts move charge from anions to cations, so they compare only between sites with like neighbours, and to about 0.03 electron. In our tests an imbalance of under 0.2 electron followed the gradient poorly.", "The remaining notes are on the crystal's structure and ground state.", "In r²SCAN+rVV10, a gap as narrow as this crystal's is often half the real one, or less."]}, "run_times": {"this_property": ["r²SCAN+rVV10 single point with electric field gradients (12 atoms, 144 k-points): 38 s on 4 vCPUs (Intel Xeon).", "r²SCAN+rVV10 single point (12 atoms, 144 k-points): 67 s on 4 vCPUs (Intel Xeon).", "Together these used 7.0 vCPU-minutes."]}}